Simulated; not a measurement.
{"film": "amorphous Ga–Zn oxide (Ga:Zn = 5:1)", "defect": "an oxygen vacancy", "method": "Plane-wave PAW DFT in VASP 6.6.1, with the potentials In_d, Ga_d_GW, Zn, O and H, at 450 eV, in a periodic amorphous cell of about 72 metal atoms, made self-consistent at the one k-point (¼, ¼, ¼). Each run begins with a rough one in PBEsol, which in a charged cell gives a BRMIX warning, as it starts from neutral atoms. Every run is a single point at a structure that r²SCAN relaxed in our DFT code, in a cell that a learned potential had quenched. A defect's structure is a minimum from a search about one site. It needn't be the lowest there, nor its charge the stable one. The cell has one defect for about 100 O, and a uniform background cancels any charge. Its O are matched to the perfect film's by the least movement, which also names any vacant site, and a distance from the defect is from the nearest of that site and its H. r²SCAN and LAK are meta-GGAs, and HSE06 is a screened hybrid. A shift is a core electron's binding energy, as XPS sees it, less its element's mean in the perfect cell. An initial-state shift has no hole, and is that of the depth of r²SCAN's 1s level, for the metals too. A shift with the hole comes from the cost in total energy of taking an electron from one atom's O 1s, In 3d, Ga 2p or Zn 2p shell and out of the cell, while the valence electrons relax, without spin, and the atoms and the other core electrons are held. That cost less the 1s level's depth is set against its mean over eight O, or two atoms of that metal, drawn at random from the perfect cell, and the difference is added to the initial-state shift. A defect's cell is aligned with the perfect one on the levels of the half of the atoms that lie furthest from the defect. The atoms described are any hydroxyl's O, the nearest metal to any H on metal and, where electrons are trapped, the nearby metal or pair of metals whose spheres gain most s electrons in r²SCAN. Beside an H, those must also match the metals that hold the electrons in our DFT code. If that leaves no O or no metal, the most changed one is added, which is that within 4 Å whose 1s level the defect moves most, up or down. In, Ga and Zn count as bonded to O within 2.65, 2.35 and 2.5 Å, and to H within 2.45, 2.2 and 2.25, and H to O within 1.3.", "film's_making": "The film is modelled by 8 cubic, periodic and stoichiometric cells of 174 atoms, with no surface and no hydrogen of their own. A learned potential cooled each from a melt, at 10 K/ps from 1,900 to 700 K, at no pressure. r²SCAN relaxed the cells to zero pressure, though a cube keeps a shear stress of about 1 GPa, and aged them: it put a vacancy (neutral, and +2) or a proton at each O, or a hydride beside each metal atom, relaxed, undid that and relaxed again, and kept any form that was over 0.04 eV lower with no O–O or metal–metal bond. A wider search can still find lower ones. A sputtered or ALD film isn't made so, and its structure may differ.", "known_errors": "An initial-state shift can have the wrong sign beside a defect: in our first 450 or so defects, r²SCAN's hole added 0.4 to 1.0 eV at a hydroxyl, and took 0.3 to 1.0 eV from a metal with trapped electrons, 0.2 ± 0.1 from a hydride's metal and 0.1 ± 0.2 from an O beside a vacancy. Beside a charged defect that was alone, with no free carriers, the shifts would be roughly 0.2 eV higher for each positive charge and lower for each negative one, which can be 100% of them, and that isn't added. The few drawn atoms leave the zero of the shifts with a hole unsure by about 0.04 eV, or 8% of a shift of 0.5 eV. In five defects' cells, a cutoff of 600 eV or four k-points moved r²SCAN's shifts by at most 0.01 eV, or 2% of their mean size. Between gases, such shifts were within about 5% of those of PySCF with all electrons, though each metal had only two or three gases. No larger cell was tried, and no second code has repeated a film.", "lab_check": "Against hydroxyls' measured O 1s shifts in eight crystalline hydroxides and oxyhydroxides, r²SCAN's were 14% (0.16 eV) off on average, mostly too small, which passes our bar of 25%. LAK's and HSE06's were 12% off. In amorphous InGaZnO₄, ZnGa₂O₄ and ZnAl₂O₄, seven separations of O 1s from a metal's line, less the same in that metal's own oxide, were 92% (0.23 eV) off in r²SCAN, which misses that bar, though the sources themselves scatter by 0.1 to 0.3 eV. The shifts of metal–metal bonds in GaSe and InSe had the right sign and were 33% too small, but are too few for a test. No shift at a vacancy or a hydride was checked.", "series": "XPS shifts: oxygen vacancies in amorphous Ga–Zn oxide (Ga:Zn = 5:1)", "cell": {"name": "cell 7, site 72", "atoms_with_no_defect": "Ga60 Zn12 O102", "side_Å": 12.86, "film's_density_g/cm³": 5.2}, "charge": "+2", "metals_about_the_vacant_site_in_the_perfect_film": "Ga3", "atoms_within_4_Å_of_the_defect_or_described_below,_by_their_numbers_in_this_cell,_xyz_in_Å": "the vacant site: 0.00 0.00 0.00; Ga 14: 1.62 -0.38 -0.20; O 149: 0.24 -1.96 -0.26; O 167: -1.30 1.48 0.34; Ga 39: -0.98 -1.92 1.11; O 163: 1.90 1.45 -0.50; Ga 28: -1.72 1.51 -1.45; O 74: 2.19 -0.64 1.53; O 161: -2.51 -1.06 0.72; O 127: -0.49 -0.97 2.62; Ga 0: -0.47 2.16 1.86; O 138: 1.12 1.57 2.46; O 171: 2.60 -1.25 -1.41; O 84: -2.37 -0.03 -2.17; Ga 23: -2.83 0.66 1.37; O 99: -0.30 2.17 -2.37; O 140: 0.52 -0.76 -3.21; Ga 37: 1.16 -0.19 3.15; Ga 17: 1.13 2.82 -1.48; O 153: -1.93 1.34 2.88; Zn 62: -1.36 -1.19 -3.33; Ga 53: -0.12 -3.71 -1.03; Ga 41: 1.67 -2.23 -2.71", "about_this_form": ["A wider search in r²SCAN has since found a lower form at this site and charge."], "atoms": [{"line": "O 1s of atom 149", "is": "the most changed O within 4 Å", "neighbours_(and_how_many_O_each_metal_has)": "Ga at 1.84 Å (4 O), Ga at 1.95 Å (4 O), Ga at 2.09 Å (4 O)", "from_the_defect_Å": 1.99, "in_the_perfect_film": "Ga at 1.80 Å (4 O), Ga at 1.87 Å (5 O), Ga at 2.12 Å (6 O)", "moved_from_there_Å": 0.67, "initial-state_shift_in_r²SCAN_eV": 0.73, "of_which_the_change_from_the_perfect_film_eV": 1.25, "shift_with_the_hole_eV": {"r²SCAN": 0.52, "LAK": 0.56, "HSE06": 0.56}}, {"line": "Ga 2p of atom 14", "is": "the most changed metal within 4 Å", "neighbours": "O at 1.78, 1.84, 1.88 and 2.09 Å; nearest metal Ga at 3.11 Å", "from_the_defect_Å": 1.68, "in_the_perfect_film": "O at 1.81, 1.83, 1.84 and 1.86 Å; nearest metal Ga at 3.14 Å", "moved_from_there_Å": 0.51, "initial-state_shift_in_r²SCAN_eV": 0.45, "of_which_the_change_from_the_perfect_film_eV": 1.04, "shift_with_the_hole_eV": {"r²SCAN": 0.43, "LAK": 0.4, "HSE06": 0.48}}], "other_atoms_within_4_Å": {"columns": "the atom (and its neighbours), its distance from the defect in Å, its initial-state shift in r²SCAN, and the change in that from the perfect film, in eV", "rows": ["O 167 (Ga3) 2.00 0.43 0.47", "Ga 39 (4 O, was 5 O) 2.43 0.22 0.36", "O 163 (Ga2Zn) 2.44 0.07 0.35", "Ga 28 (4 O) 2.71 0.14 0.29", "O 74 (Ga3) 2.75 0.14 0.32", "O 161 (Ga3) 2.81 0.06 0.23", "O 127 (Ga4) 2.84 0.40 0.44", "Ga 0 (4 O) 2.89 0.05 0.10", "O 138 (Ga2Zn) 3.13 -0.12 0.12", "O 171 (Ga3) 3.21 -0.46 0.25", "O 84 (Ga2Zn) 3.21 0.09 0.14", "Ga 23 (5 O) 3.22 0.25 0.15", "O 99 (Ga2Zn) 3.23 0.08 -0.02", "O 140 (Ga2Zn) 3.34 -0.38 0.17", "Ga 37 (5 O) 3.36 0.30 0.24", "Ga 17 (4 O) 3.38 0.14 0.11", "O 153 (Ga3Zn) 3.72 0.33 0.17", "Zn 62 (4 O) 3.79 -0.21 0.02", "Ga 53 (4 O) 3.85 0.77 0.96", "Ga 41 (5 O, was 6 O) 3.89 -0.37 0.22"]}, "initial-state_shifts_in_r²SCAN_of_the_cell's_101_O": {"mean_change_from_the_perfect_film_of_the_12_within_4_Å_eV": 0.32, "greatest_eV": {"here": 1.1, "at_the_same_sites_in_the_perfect_film": 0.88}, "number_over_+0.8_eV": {"here": 5, "at_the_same_sites_in_the_perfect_film": 3}}, "rough_addition_to_the_shifts_beside_the_defect_if_it_were_alone,_with_no_background_or_free_carriers,_as_a_point_charge_in_the_film's_calculated_static_permittivity_eV": 0.47, "mean_seconds_for_one_hole_on_16_vCPUs,_with_the_last_two_starting_from_r²SCAN's_orbitals": {"the start in PBEsol": 282, "r²SCAN": 369, "LAK": 453, "HSE06": 3468}, "run_times": ["r²SCAN ground state, with core levels and field gradients, in VASP, 2 runs (173 to 174 atoms): 551 to 826 s each on 16 vCPUs (AMD EPYC).", "single points with a core hole in r²SCAN, then LAK, then HSE06, in VASP, 2 runs (173 atoms): 3,838 to 5,311 s each on 16 vCPUs (AMD EPYC).", "LAK ground state, with core levels and field gradients, in VASP (173 atoms): 653 s on 16 vCPUs (AMD EPYC).", "HSE06 ground state, with core levels and field gradients, in VASP (173 atoms): 4,584 s on 16 vCPUs (AMD EPYC)."]}